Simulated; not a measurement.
{"material": "P6/mmm SrAg₅(10-10) on P4/mmm FePt(101)", "family": "joints between two conductors", "design": {"substrate": "FePt", "film": "SrAg5", "fit": 1}, "method": "One abrupt interface between two stoichiometric slabs in vacuum, at 0 K, with the film strained to the substrate. Indices are on the axes of each space group's standard setting. Each crystal was relaxed beforehand in r²SCAN+rVV10 in VASP. The learned potential PET-MAD ranked its faces and endings, and with D3 chose the arrangement, and but for magnetic metals and some other magnets set the film's thinning and inner displacements and each slab's far face, which DFT holds as they are. r²SCAN+rVV10 in our DFT code (PAW, 480 eV, dipole correction) relaxed up to 6 Å on each side of the interface, and the same atoms of each slab alone, for up to three pairs of endings. The values are those of the pair with the highest work of separation less the cost of its two cuts, which is the potential's less what the bare slabs gain in DFT.", "check_against_measurements": {"summary": "The works were compared with published values for 30 pairs. The 6 pairs of solid elements, whose values rest on estimated surface energies, were 0.27 J/m² off (root mean square), but the 24 of a metal on a carbide, nitride or boride, mostly measured as liquid drops and then raised by 28% (the median by which the solid metals' calculated surface energies exceed their liquids' measured surface tensions), were 1.3 J/m² too high on average, and their differences hardly beat predicting none (1.15 against 1.26 J/m²). The work functions of 41 faces, nearly all of elements, were 0.31 eV off, and 0.11 eV too low on average. Works between other compounds, and the distance, are unchecked. About a fifth of the library was added after this comparison: most of its magnets, ordered alloys and semimetals, every crystal of over 24 atoms, and those with Pr, Nd or a noble gas.", "properties": {"work of separation": {"bar": "missed, with an error in a change of 1.18 J/m², against a bar of 0.45 and 1.44 for predicting no change", "least_change_taken_as_resolved": "1.45 J/m²"}, "contact potential": {"bar": "missed, with an error in a change of 0.41 eV, against a bar of 0.30 and 0.82 for predicting no change", "least_change_taken_as_resolved": "0.45 eV"}}}, "warnings": ["Nothing tests how far the two crystals would react in time, or whether this interface could be grown. Other faces, endings or oxygen contents can give very different values."], "substrate": {"formula": "FePt", "space_group": "P4/mmm", "lattice_lengths_A": [2.727, 2.727, 3.709], "face": "(101)", "cells_in_the_ending": 1, "outer_planes_before_relaxing": "FePt, FePt at 2.2 Å", "on_the_relaxed_bare_face": "each element's outermost atom lies at a depth of 0.0 Å for Fe and 0.2 Å for Pt", "bare_work_function_eV": 4.82}, "film": {"formula": "SrAg5", "space_group": "P6/mmm", "lattice_lengths_A": [5.697, 5.697, 4.548], "face": "(10-10)", "cells_in_the_ending": 1, "outer_planes_before_relaxing": "Ag, Ag₂ at 0.8 Å, Ag at 1.6 Å", "on_the_relaxed_bare_face": "each element's outermost atom lies at a depth of 0.0 Å for Ag and 3.1 Å for Sr", "note": "The lattice lengths are the unstrained crystal's, and the bare levels the strained film's.", "bare_work_function_eV": 4.15}, "fit": "1 cell of SrAg₅(10-10) on 2 of FePt(101), with [0001] along [10-1], in 25.1 Å² and 42 atoms; the film is strained by +1.2% and −4.3% in the plane and +1.5% along its normal", "values": {"work_of_separation_J_per_m2": 2.31, "shortest_distance_across_A": 2.66, "contact_potential_eV": -0.67}, "standard_errors": {"work_of_separation_J_per_m2": 0.03, "contact_potential_eV": 0.52, "shortest_distance_across_A": 0.06}, "definitions": {"work_of_separation_J_per_m2": "The energy to part the interface into two relaxed slabs, with the film still strained.", "shortest_distance_across_A": "The shortest distance between an atom of the substrate and one of the film.", "contact_potential_eV": "The film's work function less the substrate's, on the bare faces that join.", "standard_errors": "Rough allowances for tied endings, a field in a slab, charge in r²SCAN's bands or a semimetal's gap on the k-mesh. They aren't statistical, and leave out the method's own error."}, "search": ["the learned potential PET-MAD, with D3's dispersion, relaxed 32 placings of 2 pairs of endings, and has a work of separation of 2.60 J/m² for this one", "FePt ends, before relaxing and in one cell of its face, in FePt, FePt at 2.2 Å", "SrAg₅ ends, before relaxing and in one cell of its face, in Ag, Ag₂ at 0.8 Å, Ag at 1.6 Å", "FePt's (101) is (111) on the fcc-like axes that are often used for it", "the potential has no spin, and was given Cr in place of Fe", "in the search, ferromagnetic FePt kept its bulk's structure throughout"], "other_endings": ["in the same DFT with SrAg₅ ending in SrAg, Ag at 1.6 Å, Ag₂ at 2.5 Å, which ranks 0.06 J/m² behind: contact potential −1.70 eV and work of separation 2.25 J/m², with a bare work function of 3.12 eV for SrAg₅ and Ag–Fe nearest across (its joined cell's furthest atom, of Pt, moved 0.20 Å)", "another pair of endings ties with the first, in this ranking or in the potential's alone, so its values could have come first"], "bonding": "shortest distance across 2.66 Å (Ag–Fe, the film's atom first); contacts within 1.17 times their covalent radii and 0.7 Å of both atoms' shortest: Ag–Fe 19.9 per nm² at 2.66–2.93 Å, Ag–Pt 15.9 per nm² at 2.74–2.88 Å", "structure": {"cell_A": [[0.0, 4.604, 0.0], [-5.454, 0.0, 0.0], [0.0, 0.0, 40.32]], "symbols": "Fe Pt Fe Pt Fe Pt Fe Pt Fe Pt Fe Pt Fe Pt Fe Pt Fe Pt Fe Pt Fe Pt Fe Pt Sr Ag Ag Ag Ag Ag Sr Ag Ag Ag Ag Ag Sr Ag Ag Ag Ag Ag", "substrate_atoms": 24, "positions_from_the_learned_potential_A": [[-2.73, 1.13, 7.17], [-1.36, 3.43, 7.17], [-2.73, 2.75, 9.37], [-1.36, 0.44, 9.37], [-2.73, 4.36, 11.57], [-1.36, 2.06, 11.57], [-2.73, 1.37, 13.77], [-1.36, 3.67, 13.77], [-2.73, 2.99, 15.96], [-1.36, 0.69, 15.96], [-2.73, 0.0, 18.16], [-1.36, 2.3, 18.16], [0.0, 1.13, 7.17], [-4.09, 3.43, 7.17], [0.0, 2.75, 9.37], [-4.09, 0.44, 9.37], [0.0, 4.36, 11.57], [-4.09, 2.06, 11.57], [0.0, 1.37, 13.77], [-4.09, 3.67, 13.77], [0.0, 2.99, 15.96], [-4.09, 0.69, 15.96], [0.0, 0.0, 18.16], [-4.09, 2.3, 18.16], [-2.74, 1.41, 33.15], [-0.02, 3.71, 33.14], [-0.01, 1.41, 31.48], [-4.11, 3.71, 30.68], [-1.39, 3.71, 30.69], [-2.74, 1.41, 29.86], [-0.01, 1.41, 28.2], [-2.74, 3.71, 28.2], [-2.74, 1.41, 26.53], [-1.38, 3.71, 25.69], [-4.1, 3.71, 25.7], [-0.01, 1.41, 24.86], [-2.74, 1.35, 23.36], [-0.01, 3.72, 23.14], [-0.01, 1.46, 21.43], [-4.11, 3.78, 20.6], [-1.34, 3.78, 20.58], [-2.73, 1.48, 20.39]], "relaxed_positions_A": [[-2.73, 1.13, 7.17], [-1.36, 3.43, 7.17], [-2.73, 2.75, 9.37], [-1.36, 0.44, 9.37], [-2.73, 4.36, 11.57], [-1.36, 2.06, 11.57], [-2.73, 1.38, 13.78], [-1.36, 3.68, 13.75], [-2.73, 2.92, 15.91], [-1.36, 0.63, 15.98], [-2.73, 0.0, 18.12], [-1.34, 2.38, 18.09], [0.0, 1.13, 7.17], [-4.09, 3.43, 7.17], [0.0, 2.75, 9.37], [-4.09, 0.44, 9.37], [0.0, 4.36, 11.57], [-4.09, 2.06, 11.57], [0.0, 1.37, 13.77], [-4.09, 3.68, 13.75], [0.0, 2.93, 15.9], [-4.09, 0.63, 15.97], [-0.0, 0.07, 18.19], [-4.11, 2.38, 18.1], [-2.73, 1.53, 33.14], [-0.01, 3.83, 33.13], [-0.0, 1.52, 31.47], [-4.1, 3.83, 30.67], [-1.38, 3.83, 30.68], [-2.74, 1.53, 29.85], [-0.0, 1.53, 28.19], [-2.73, 3.83, 28.19], [-2.73, 1.53, 26.52], [-1.37, 3.83, 25.69], [-4.1, 3.83, 25.69], [-0.0, 1.53, 24.86], [-2.73, 1.45, 23.28], [-0.0, 3.82, 23.13], [-0.0, 1.53, 21.37], [-4.11, 3.84, 20.59], [-1.34, 3.84, 20.58], [-2.73, 1.52, 20.3]], "largest_force_eV_per_A": 0.061}, "run_times": ["structure search with the learned potential PET-MAD and D3 (42 atoms): 92 s on 16 vCPUs (AMD EPYC).", "r²SCAN+rVV10 relaxation of a slab in our DFT code, 5 runs (18 to 42 atoms): 25 to 923 s each on 16 vCPUs (AMD EPYC, Intel Xeon).", "r²SCAN+rVV10 single point of a slab in our DFT code, 5 runs (18 to 42 atoms): 24 to 288 s each on 16 vCPUs (AMD EPYC, Intel Xeon)."]}